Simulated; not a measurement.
{"material": "amorphous SiO₂/largely crystalline HfO₂ with an oxide layer of 50% Ca and 50% Sr", "family": "dipole layers between amorphous silica and largely crystalline hafnia", "design": {"dopant": "Sr", "codopant": "Ca", "share": 50}, "added_cations_1e14_per_cm2": {"Ca": 3.63, "Sr": 3.63}, "method": "Learned potentials made this structure. NEP89 quenched the two films, and PET-MAD relaxed them, and then, with every mass set to 25 u, melted the middle of the stack at 5000 K, held it at 3200 K for 4.5 ps, cooled it to 1400 K in 9 ps and then to 100 K, and relaxed it. r²SCAN at 500 eV (PAW, Γ point, dipole correction) then relaxed it for up to 12 steps, towards 0.12 eV/Å. Atoms tagged 0 stayed where the potentials put them, and those tagged 2 moved as one body. The undoped stacks' and crystalline oxides' values were calculated beforehand in the DFT code, with the same PAW files. A threshold shift is the vacuum step of a blank, which is the same stack with a layer of HfO₂, less this stack's.", "check_against_measurements": "This method missed its check: for six elements, differences between mean shifts were 0.32 V off, where 0.25 was allowed and predicting no change gives 0.44. That supports a large change's direction, and not its size. The other quantities are unchecked. No measured shift was compared for Ca. Measured with Sr alone, in other stacks: the most negative of five caps of unknown dose (Kirsch et al., Applied Physics Letters, 2008), whose shifts were 0.25 to 0.6 V in size (Sivasubramani et al., VLSI Symposium 2007).", "limits": "There is no silicon channel, gate metal or fixed charge, and the layer was put at the interface by hand. The potentials have no explicit long-range electrostatics. PET-MAD's energies favour large dipoles more than r²SCAN's do, so it probably exaggerates differences between layers. The slab's free faces can set its gap. The melt's height is fixed by an assumed volume for each oxide, which the added thickness mostly repeats.", "note": "This is one small glass. Its step scatters from glass to glass by 0.6 to 1.2 V, depending on the layer, so only the mean of many is a prediction. A state's shares are as the DFT code divides it among the atoms, and another division would give other shares.", "zero_of_the_shifts": "The blank only adds HfO₂ to HfO₂, which should shift nothing, yet its vacuum step lies 0.26 ± 0.05 V from that of the stack with no layer, for an unknown cause. So the zero of these shifts is unsure by about that much, and those from the blank were mostly more negative than the measured ones.", "threshold_shift_of_all_cells_V": {"mean": -1.178, "standard_error": 0.075, "cells": 127, "mean_from_the_stack_with_no_layer": -0.917}, "r2SCAN": {"vacuum_step_hafnia_less_silica_eV": 0.929, "slab_gap_eV": 3.239, "highest_filled_state_shares": {"Si": 0.0, "O": 0.94, "Hf": 0.04, "Sr": 0.01, "Ca": 0.0}, "lowest_empty_state_shares": {"Si": 0.31, "O": 0.67, "Hf": 0.0, "Sr": 0.0, "Ca": 0.02}, "threshold_shift_V": -2.555, "largest_force_left_eV_per_angstrom": 0.104, "dopants": {"Ca": {"effective_coordination_number": 4.54, "oxygen_bond_angstrom": 2.262, "share_of_its_oxygens_on_Si": 0.72, "share_of_its_oxygens_on_Hf": 0.33}, "Sr": {"effective_coordination_number": 5.64, "oxygen_bond_angstrom": 2.547, "share_of_its_oxygens_on_Si": 0.41, "share_of_its_oxygens_on_Hf": 0.65}}, "Si_O_Si_bridges": 43, "oxygens_on_one_Si": 10, "O_O_bonds": 0}, "structure_from_the_learned_potentials": {"cell_angstrom": [10.5, 10.5, 29.0], "elements": "Si Si O O Si O O Si O Si Si Si O O O O Si Si O O O O Si O O O O O Si O Si O O O O O Si O Si O Si O O O O O O O O O Si O Si Si Si Si O Si O O O O O Si Si O O O O O O Si O O O O O O Hf O O O O O Hf O O Hf O Hf O O Hf O O O Hf Hf O Hf Hf O O Hf O O O O Hf Hf O Hf Hf Hf O O O O Hf O O O O O O O Hf O Hf Hf O O Hf O O O O Hf Hf Hf O Hf O O Sr O O O O O Sr Ca Ca Ca Sr Ca O O O Sr", "tags": "1001111011100101110100101010010110101001110001111110100011100001001110101122122121122222211111211212222112122221212111122211111121222121212111221111111111111111", "positions_angstrom": [[6.442, 0.87, 14.35], [10.06, 7.42, 6.437], [2.42, 7.739, 7.575], [3.537, 7.981, 9.879], [8.554, 9.66, 15.822], [0.635, 3.371, 9.654], [6.161, 5.699, 10.226], [6.4, 3.985, 6.983], [5.6, 9.644, 10.602], [3.083, 1.74, 11.883], [6.096, 2.617, 11.873], [7.18, 6.887, 6.131], [9.618, 8.591, 7.489], [5.719, 10.302, 13.363], [2.889, 2.609, 8.499], [0.692, 9.438, 9.951], [0.781, 3.429, 11.305], [7.357, 4.581, 9.799], [6.654, 5.325, 6.041], [10.365, 2.404, 12.125], [2.307, 5.9, 5.78], [6.117, 7.909, 5.4], [4.902, 5.12, 11.184], [0.992, 3.598, 6.974], [4.163, 4.217, 10.106], [8.722, 7.001, 5.571], [9.782, 7.46, 11.06], [6.251, 1.048, 8.547], [8.091, 9.01, 7.854], [5.488, 4.187, 12.37], [3.432, 8.661, 8.426], [2.334, 0.812, 10.725], [2.912, 1.194, 13.368], [0.709, 1.144, 8.421], [8.887, 6.03, 13.083], [4.889, 4.062, 7.553], [9.602, 5.893, 11.678], [2.571, 5.163, 8.254], [4.986, 8.916, 6.025], [1.677, 7.75, 11.804], [1.614, 0.171, 9.42], [2.877, 7.972, 19.988], [0.806, 8.001, 5.533], [0.138, 6.085, 7.198], [6.625, 2.439, 6.402], [4.695, 1.873, 11.491], [7.192, 1.018, 11.108], [5.589, 1.062, 15.662], [2.345, 3.2, 11.731], [8.641, 5.377, 10.38], [3.234, 7.685, 11.436], [2.778, 10.134, 8.418], [0.385, 8.664, 11.364], [1.266, 2.675, 8.308], [3.678, 4.028, 8.62], [6.469, 0.862, 6.922], [3.954, 6.269, 11.773], [5.477, 9.206, 12.224], [7.007, 3.286, 10.65], [7.447, 4.266, 8.182], [7.717, 10.283, 6.866], [4.834, 8.659, 7.631], [3.55, 8.438, 5.338], [6.641, 0.178, 9.888], [1.484, 5.181, 7.028], [7.299, 7.582, 7.616], [0.436, 5.002, 11.655], [7.807, 9.542, 9.363], [6.749, 2.167, 13.337], [5.354, 0.035, 5.998], [6.477, 7.976, 12.401], [2.321, 7.546, 5.96], [0.187, 9.629, 17.99], [7.767, 2.704, 17.967], [3.728, 4.429, 23.61], [6.174, 7.923, 23.658], [5.383, 9.736, 18.072], [6.493, 6.171, 21.846], [7.61, 0.923, 22.126], [2.676, 9.719, 18.083], [3.772, 6.168, 21.65], [10.322, 0.978, 19.661], [5.17, 0.993, 19.888], [9.027, 9.671, 21.649], [7.611, 4.422, 22.132], [8.981, 7.923, 23.607], [3.727, 0.924, 23.601], [2.362, 7.92, 22.128], [6.168, 0.919, 23.651], [1.307, 4.366, 18.035], [2.609, 2.726, 18.066], [5.316, 4.812, 16.411], [9.293, 9.663, 19.484], [7.773, 5.9, 17.845], [8.975, 0.925, 23.602], [0.087, 2.682, 17.764], [1.401, 7.978, 18.296], [10.275, 6.171, 23.235], [7.916, 8.172, 15.648], [2.362, 4.422, 22.132], [5.027, 9.669, 23.23], [6.492, 2.673, 21.844], [1.247, 9.672, 21.848], [6.504, 4.34, 18.062], [1.955, 0.924, 16.153], [6.172, 4.418, 23.662], [10.083, 9.598, 15.384], [9.021, 2.676, 21.65], [5.024, 6.17, 23.238], [2.358, 0.923, 22.13], [3.772, 2.679, 21.651], [9.152, 6.187, 19.367], [7.613, 7.921, 22.132], [3.976, 2.674, 19.545], [1.243, 6.17, 21.841], [7.803, 0.798, 19.883], [10.431, 7.884, 19.785], [7.881, 8.021, 19.796], [9.241, 2.735, 19.412], [8.979, 4.429, 23.608], [3.775, 9.669, 21.645], [1.242, 2.672, 21.84], [2.616, 0.938, 19.942], [4.878, 6.839, 18.169], [2.598, 4.354, 20.015], [10.356, 4.487, 19.544], [1.319, 0.946, 18.061], [5.247, 2.511, 17.915], [10.274, 9.67, 23.237], [3.867, 6.037, 19.656], [0.924, 7.919, 23.658], [0.918, 0.923, 23.659], [5.024, 2.672, 23.237], [2.132, 7.728, 16.33], [0.922, 4.419, 23.658], [7.848, 4.415, 19.985], [3.731, 7.922, 23.6], [3.968, 9.849, 19.555], [10.273, 2.672, 23.235], [3.711, 6.251, 16.492], [5.144, 4.446, 19.577], [6.518, 0.956, 18.278], [6.498, 9.67, 21.838], [9.021, 6.173, 21.649], [3.705, 2.76, 15.812], [0.007, 6.349, 17.702], [10.407, 9.688, 12.474], [7.948, 0.31, 14.699], [3.915, 8.803, 12.375], [4.753, 7.439, 15.343], [3.795, 9.623, 15.853], [7.465, 7.564, 10.543], [8.905, 0.88, 12.456], [0.954, 0.522, 14.256], [6.666, 6.44, 14.362], [6.758, 7.945, 17.68], [2.254, 4.751, 16.169], [8.084, 10.122, 17.382], [2.462, 6.107, 18.29], [10.428, 7.116, 15.324]]}, "structure_after_r2SCAN": {"cell_angstrom": [10.5, 10.5, 29.0], "elements": "Si Si O O Si O O Si O Si Si Si O O O O Si Si O O O O Si O O O O O Si O Si O O O O O Si O Si O Si O O O O O O O O O Si O Si Si Si Si O Si O O O O O Si Si O O O O O O Si O O O O O O Hf O O O O O Hf O O Hf O Hf O O Hf O O O Hf Hf O Hf Hf O O Hf O O O O Hf Hf O Hf Hf Hf O O O O Hf O O O O O O O Hf O Hf Hf O O Hf O O O O Hf Hf Hf O Hf O O Sr O O O O O Sr Ca Ca Ca Sr Ca O O O Sr", "tags": "1001111011100101110100101010010110101001110001111110100011100001001110101122122121122222211111211212222112122221212111122211111121222121212111221111111111111111", "positions_angstrom": [[6.544, 1.002, 14.225], [10.06, 7.42, 6.437], [2.42, 7.739, 7.575], [3.542, 7.983, 9.871], [8.751, 9.887, 15.557], [0.634, 3.368, 9.644], [6.221, 5.749, 10.241], [6.4, 3.985, 6.983], [5.621, 9.656, 10.606], [3.179, 1.77, 11.754], [6.117, 2.674, 11.767], [7.18, 6.887, 6.131], [9.618, 8.591, 7.489], [5.738, 10.406, 13.324], [2.889, 2.609, 8.499], [0.745, 9.397, 9.84], [0.865, 3.462, 11.282], [7.397, 4.635, 9.774], [6.654, 5.325, 6.041], [10.514, 2.442, 12.168], [2.307, 5.9, 5.78], [6.117, 7.909, 5.4], [4.925, 5.192, 11.169], [0.992, 3.598, 6.974], [4.196, 4.319, 10.062], [8.722, 7.001, 5.571], [9.873, 7.448, 10.887], [6.251, 1.048, 8.547], [8.091, 9.01, 7.854], [5.461, 4.189, 12.303], [3.432, 8.661, 8.426], [2.325, 0.83, 10.688], [3.104, 1.236, 13.238], [0.709, 1.144, 8.421], [8.885, 6.095, 12.882], [4.889, 4.062, 7.553], [9.675, 5.909, 11.533], [2.571, 5.163, 8.254], [4.986, 8.916, 6.025], [1.689, 7.806, 11.809], [1.621, 0.174, 9.394], [2.956, 8.366, 19.529], [0.806, 8.001, 5.533], [0.138, 6.085, 7.198], [6.625, 2.439, 6.402], [4.757, 1.912, 11.271], [7.235, 1.056, 11.036], [5.768, 1.273, 15.562], [2.442, 3.234, 11.621], [8.734, 5.396, 10.235], [3.252, 7.739, 11.444], [2.778, 10.134, 8.418], [0.405, 8.675, 11.257], [1.266, 2.675, 8.308], [3.678, 4.028, 8.62], [6.469, 0.862, 6.922], [3.976, 6.324, 11.778], [5.498, 9.245, 12.248], [7.102, 3.344, 10.633], [7.447, 4.266, 8.182], [7.717, 10.283, 6.866], [4.834, 8.659, 7.631], [3.55, 8.438, 5.338], [6.646, 0.176, 9.88], [1.484, 5.181, 7.028], [7.299, 7.582, 7.616], [0.518, 5.034, 11.589], [7.816, 9.54, 9.355], [6.784, 2.275, 13.208], [5.354, 0.035, 5.998], [6.502, 8.028, 12.406], [2.321, 7.546, 5.96], [0.311, 10.045, 17.608], [7.864, 3.065, 17.506], [3.822, 4.83, 23.158], [6.268, 8.325, 23.206], [5.502, 10.067, 17.725], [6.587, 6.573, 21.393], [7.704, 1.325, 21.673], [2.784, 10.106, 17.628], [3.866, 6.57, 21.197], [10.415, 1.379, 19.251], [5.248, 1.399, 19.434], [9.121, 10.072, 21.196], [7.705, 4.824, 21.679], [9.075, 8.325, 23.154], [3.821, 1.326, 23.148], [2.456, 8.322, 21.675], [6.262, 1.32, 23.198], [1.382, 4.765, 17.625], [2.708, 3.143, 17.633], [5.411, 5.175, 15.984], [9.376, 10.064, 19.056], [7.858, 6.257, 17.354], [9.069, 1.327, 23.15], [0.176, 3.071, 17.353], [1.498, 8.376, 17.863], [10.369, 6.572, 22.782], [8.12, 8.414, 15.368], [2.456, 4.824, 21.68], [5.121, 10.071, 22.777], [6.586, 3.075, 21.391], [1.341, 10.073, 21.395], [6.615, 4.696, 17.686], [2.03, 1.359, 15.789], [6.266, 4.82, 23.209], [10.256, 9.866, 15.057], [9.115, 3.078, 21.197], [5.118, 6.571, 22.785], [2.452, 1.325, 21.678], [3.866, 3.081, 21.199], [9.246, 6.568, 18.913], [7.707, 8.322, 21.679], [4.065, 3.086, 19.115], [1.337, 6.572, 21.388], [7.901, 1.208, 19.436], [10.516, 8.246, 19.312], [7.971, 8.378, 19.386], [9.32, 3.107, 18.972], [9.073, 4.83, 23.155], [3.869, 10.07, 21.193], [1.336, 3.073, 21.388], [2.703, 1.34, 19.495], [4.961, 7.218, 17.714], [2.674, 4.764, 19.562], [10.434, 4.877, 19.116], [1.419, 1.351, 17.706], [5.341, 2.931, 17.498], [10.368, 10.072, 22.784], [3.945, 6.432, 19.21], [1.018, 8.321, 23.205], [1.012, 1.325, 23.207], [5.118, 3.073, 22.784], [2.227, 8.102, 15.881], [1.016, 4.821, 23.205], [7.918, 4.801, 19.508], [3.825, 8.324, 23.147], [4.052, 10.238, 19.12], [10.367, 3.074, 22.782], [3.797, 6.615, 16.052], [5.223, 4.85, 19.162], [6.573, 1.33, 17.84], [6.592, 10.072, 21.385], [9.115, 6.575, 21.197], [3.822, 3.133, 15.446], [0.106, 6.702, 17.257], [10.327, 9.727, 12.273], [8.07, 0.491, 14.454], [3.921, 8.893, 12.335], [4.854, 7.775, 14.896], [3.81, 9.967, 15.396], [7.534, 7.596, 10.627], [8.952, 0.968, 12.34], [0.985, 0.905, 14.009], [6.855, 6.553, 14.407], [6.846, 8.317, 17.36], [2.343, 5.125, 15.712], [8.241, 10.407, 17.066], [2.551, 6.494, 17.83], [10.603, 7.36, 14.924]]}, "run_times": ["melt and quench of 2 cells with the learned potential PET-MAD, 64 runs (160 atoms): 1,929 to 5,325 s each on 4 vCPUs (AMD EPYC, Intel Xeon).", "r²SCAN relaxation, 127 runs (160 atoms): 106 to 887 s each on 16 vCPUs (AMD EPYC, Intel Xeon).", "HSE06 single point, 4 runs (160 atoms): 398 to 723 s each on 16 vCPUs (AMD EPYC, Intel Xeon)."]}